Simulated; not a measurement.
{"formula": "K2PdU3O12", "space_group": "R-3m", "property": "Bader charges", "method": {"name": "r²SCAN, with Bader's analysis of the density", "program": "our DFT code", "known_error": "In our tests on over 100 crystals, our DFT code's and VASP's mean charges of an element differed by 0.01 e in the median, and by about 0.3 e at most, in perchlorates, where our DFT code's match a calculation with all the electrons."}, "notes": ["Sites are numbered by element in the order of the structure's list, and are given only where an element's atoms differ by 0.05 e or more.", "A Bader charge is not an oxidation state: in a salt it's usually smaller, and in an alloy it also counts how the atoms share the space.", "Our own script averages the atoms' charges, and gives any maximum of the density on a bond between two like atoms of a non-metal or metalloid to those atoms.", "The values leave out spin–orbit coupling.", "The remaining notes are on the crystal's structure and ground state.", "Where empty 5f levels set the gap, that in r²SCAN can be far narrower than a hybrid functional's, and we haven't tested it against measurement.", "With spin–orbit coupling a gap in r²SCAN is usually too narrow, so it needn't be nearer the real one than the gap without."], "structure": {"cell": {"a": 7.864, "c": 17.838}, "sites": [["K", "6c", 0, 0, 0.3457], ["Pd", "3a", 0, 0, 0], ["U", "9d", 0.5, 0, 0.5], ["O", "18h", 0.1209, 0.8791, 0.9391], ["O", "18h", 0.1243, 0.8757, 0.1981]], "relaxed_in": "r²SCAN", "starting_structure": "a calculated one from the Alexandria database"}, "values": {"mean_charges_e": {"K": 0.93, "Pd": 1.63, "U": 3.02, "O": -1.05}, "charges_of_unlike_sites_e": {"O1": -0.97, "O2": -1.12}, "mean_basin_volumes_Å3": {"K": 24.5, "Pd": 10.7, "U": 14.3, "O": 16.7}}, "ground_state": {"method": "r²SCAN", "program": "our DFT code", "energy_above_hull_meV_per_atom": 79, "magnetic_order": "none"}, "notes_on_the_results": {"notes": ["The basins leave out 5% of the cell, where the density is under 0.001 electrons per bohr³."]}, "run_times": {"this_property": ["Our DFT code, r²SCAN single point with Bader charges (18 atoms, 5×5×5 k-mesh): 60 s on 4 vCPUs (Intel Xeon)."]}}